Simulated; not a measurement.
{"formula": "YBiO3", "space_group": "Pnma", "property": "point defect", "of": {"defect": "interstitial O"}, "method": {"name": "r²SCAN supercell at one k-point, searched from several starting structures in PBEsol, corrected for its size, and set against HSE06's band edges", "program": "VASP 6.6.1, with our DFT code for the band edges and the permittivity, and pydefect 0.10.1 for the correction"}, "notes": ["Charges from 0 to −2 were calculated, in a supercell of 80 atoms whose images lie 11.5 Å apart. There, at one mean-value k-point, away from Γ, VASP relaxed nine defect structures with PBEsol, and then, with r²SCAN, the best at each charge that the defect held. A relaxation stops, often at its first step in the second functional, once it is predicted to gain under 4 meV more in the first or 8 meV in the second, and that gain is counted. One that runs out of steps may have up to 50 meV left. The size correction (after Kumagai and Oba) uses a static permittivity of 22 to 39 by axis.", "Only its likeliest places were calculated, so a lower one may have been missed. Only the nearest neighbours are listed, so longer bonds may be left out. In such a compound of Bi, HSE06's gap may be too wide as well as too narrow, and the levels' depths err with it. The edges' error also passes into the formation energies of charged states, and of those with a shallow or localised carrier.", "The remaining notes are on the crystal's structure and ground state.", "With spin–orbit coupling a gap in r²SCAN is usually too narrow, so it needn't be nearer the real one than the gap without."], "caution": "Some of these results are doubtful; see the notes after them.", "values": {"host_band_gap_eV": 3.94, "stable_charges": [0, -2], "further_charges_may_be_stable": true, "transition_levels": [{"charges": "0/-2", "above_valence_band_eV": 0.86, "below_conduction_band_eV": 3.08}], "formation_energy_with_fermi_level_at_valence_band_top_eV": {"0": 2.0, "-2": 3.71}, "formation_energy_with_fermi_level_in_mid_gap_eV": -0.23, "growth_for_these_energies": {"favours_the_defect": "most", "chemical_potentials_from_elements_at_0_K_eV": {"O": -1.1}, "in_equilibrium_with": ["the phases into which the crystal would decompose, in its place", "O₂ gas at 1000 K and 1 bar"]}, "opposite_growth": {"chemical_potentials_from_elements_at_0_K_eV": {"O": -2.21}, "in_equilibrium_with": ["the phases into which the crystal would decompose, in its place", "elemental Bi", "solid Y₂O₃ from the Materials Project", "solid Y₃Bi₅O₁₂ (structure by analogy)"], "adds_to_formation_energy_eV": 1.11}}, "structure": {"cell": {"a": 6.233, "b": 8.395, "c": 5.755}, "sites": [["Y", "4a", 0, 0, 0], ["Bi", "4c", 0.0302, 0.25, 0.4875], ["O", "4c", 0.4486, 0.25, 0.6484], ["O", "8d", 0.1798, 0.567, 0.6638]], "relaxed_in": "r²SCAN", "starting_structure": "a calculated one from the Alexandria database"}, "ground_state": {"method": "r²SCAN", "program": "our DFT code", "energy_above_hull_meV_per_atom": 53, "magnetic_order": "none"}, "notes_on_the_results": {"notes": ["Aligned by the mean electrostatic potential, HSE06's valence-band top lies 0.44 eV below r²SCAN's, and its conduction-band bottom 0.16 eV above r²SCAN's, whose gap is 3.34 eV with the supercell's settings. These values leave out spin–orbit coupling, which narrows the ground state's gap by 0.40 eV. Unless it is said below, a deep level stays put while those edges move, so its depth changes by that edge's shift.", "The level (0/−2) takes more than one electron at once, but there the charge −1 lies 0.03 eV higher with its hole self-trapped (and its self-interaction taken out), so near that a negative U isn't shown.", "At a charge of −2, it has 2 Bi at 2.11 to 2.40 Å, 2 Y at 2.32 to 2.37 Å and 2 O at 2.56 Å, and one O atom has moved 1.3 Å away from it. At a charge of 0, it has 1 O at 1.51 Å.", "These energies put the crystal 53 meV per atom above its competing phases of other formulas, so it is taken as level with them, which narrows the chemical potentials' range or fixes them. From its element at 0 K, whatever else that would form, it costs 1.10 eV less.", "The following capture's numbers are only for information, and aren't settled, since one of its two states is never stable. At a charge of −1 the defect can capture an electron from the conduction-band bottom, which frees 3.12 eV. The atoms then move, by 10.4 amu^½ Å in mass-weighted distance, and give 1.24 eV to phonons, so the emission peaks at 1.88 eV. Of that relaxation, 0.34 eV is the correction for the cell's size, mostly for the ions' polarisation beyond it. The motion and its forces are only those within the cell. By the forces that set off that motion, the phonons' mean energy is 59 meV, and so the Huang–Rhys factor is 21. That makes the band 0.64 eV wide at half its height in the cold, and 0.70 eV at 300 K. The two states' parabolas cross 0.71 eV up, which is the classical barrier to capture without light. Any error in HSE06's gap passes into these energies. This capture is at the level (−1/−2), 0.83 eV above the valence-band top and 3.12 eV below the conduction-band bottom. That isn't among the levels above, since the state at a charge of −1 misses being stable by 0.03 eV where it comes nearest. In that state the hole traps itself. It is shared by two O, which close from 2.57 to 2.12 Å and hold 42% and 32% of its orbital.", "No run was made at a positive charge, since the search stops where PBEsol shows no level of the defect's own for more holes, so such a state isn't ruled out.", "With the Fermi level at the valence-band top, the formation energy is 2.89 eV at a charge of −1. By these runs that charge is never stable.", "O₂ is taken as no richer than at 1000 K and 1 bar, and all else is at 0 K. With the Fermi level less than 2.09 eV below the conduction-band bottom its energy is below zero, so it would form until it had pushed the Fermi level back. No growth is in equilibrium with so unstable a crystal. Its own atoms' chemical potentials are on average 0.05 eV higher than those that are used, and one element's may be many times that, which would shift the formation energies, but not the levels.", "Another form of this crystal is 2 meV per atom lower, so this one may be unstable to a distortion that this supercell can't hold.", "The remaining notes are on the crystal's structure and ground state.", "Without spin–orbit coupling, a wide gap in r²SCAN of an oxide of Bi is typically within about 10% of the measured edge of absorption."], "on_the_method": {"known_error": "This sort of defect wasn't checked systematically, but donors' levels deeper than 0.1 eV were 0.4 eV from measured ones on average, and anion vacancies' 0.6 eV; formation energies were 0.5 eV off for Schottky and Frenkel pairs, nearly all in halides, and a like calculation of neutral oxygen vacancies was 0.8 eV off."}}, "run_times": {"this_property": ["Our DFT code, r²SCAN single point (20 atoms, 36 k-points): 16 s on 4 vCPUs (Intel Xeon).", "Our DFT code, HSE06 single point with band energies (20 atoms, 24 k-points, bands at 3 k-points): 76 s on 16 vCPUs (AMD EPYC).", "Our DFT code, r²SCAN single point with band energies (20 atoms, 64 k-points, bands at 4 k-points): 13 s on 4 vCPUs (AMD EPYC).", "Our DFT code, r²SCAN DFPT Γ-point phonons, permittivity and Born charges with their ground state (20 atoms, 36 k-points, further k-points of its own for the field's response): 62 s on 16 vCPUs (AMD EPYC).", "pydefect, finite-size charge corrections, 15 runs: 2 to 6 s each on 4 vCPUs (AMD EPYC), summing to 52 s.", "Its runs, timed or not, include those on the perfect crystal, and any on an element, but not those behind its hull of competing phases."]}}